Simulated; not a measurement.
{"formula": "Zr3Ir4", "space_group": "R-3", "property": "Bader charges", "method": {"name": "r²SCAN, with Bader's analysis of the density", "program": "our DFT code", "known_error": "In our tests on over 100 crystals, our DFT code's and VASP's mean charges of an element differed by 0.01 e in the median, and by about 0.3 e at most, in perchlorates, where our DFT code's match a calculation with all the electrons."}, "notes": ["Sites are numbered by element in the order of the structure's list, and are given only where an element's atoms differ by 0.05 e or more.", "A Bader charge is not an oxidation state: in a salt it's usually smaller, and in an alloy it also counts how the atoms share the space.", "Our own script averages the atoms' charges, and gives any maximum of the density on a bond between two like atoms of a non-metal or metalloid to those atoms.", "Electrons between the atoms, as in an electride, count as an atom's unless the density has a maximum there.", "The values leave out spin–orbit coupling."], "values": {"mean_charges_e": {"Zr": 1.78, "Ir": -1.33}, "charges_of_unlike_sites_e": {"Ir1": -1.21, "Ir2": -0.96, "Ir3": -1.42}, "mean_basin_volumes_Å3": {"Zr": 12.1, "Ir": 21.3}}, "structure": {"cell": {"a": 12.287, "c": 5.573}, "sites": [["Zr", "18f", 0.0386, 0.2176, 0.2296], ["Ir", "3a", 0, 0, 0], ["Ir", "3b", 0, 0, 0.5], ["Ir", "18f", 0.0416, 0.2513, 0.7219]], "relaxed_in": "r²SCAN", "starting_structure": "a calculated one from the Alexandria database"}, "ground_state": {"method": "r²SCAN", "program": "our DFT code", "energy_above_hull_meV_per_atom": 75, "magnetic_order": "none"}, "run_times": {"this_property": ["Our DFT code, r²SCAN single point with Bader charges (14 atoms, 432 k-points): 24 s on 16 vCPUs (Intel Xeon)."]}}